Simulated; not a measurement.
{"formula": "NdDyH2I4", "space_group": "P-6m2", "property": "refractive index and optical absorption", "method": {"name": "r²SCAN+rVV10 by independent particles, moved to HSE06's gap, without excitons, local fields, phonons or spin–orbit coupling", "program": "our DFT code", "known_error": "We have no test with 4f electrons held in the core, and in our tests on 54 other crystals with direct gaps over 1.2 eV, it missed the refractive index measured below the gap by 3% on average."}, "notes": ["The onsets share the error of HSE06's gap. In our tests on six semiconductors with 4f electrons in the core, HSE06's gap was narrower than the measured one, mostly an edge of absorption, by 0.35 eV on average and by up to 0.6.", "Coordinates of k are in the reciprocal axes of the conventional cell.", "The remaining notes are on the crystal's structure and ground state.", "Nd and Dy are calculated as trivalent, with their 4f electrons held in the core, so those moments and levels are left out. Their PAW files are pslibrary's, regenerated with an added f projector that was set by agreement with VASP.", "The gap in r²SCAN+rVV10 is usually too narrow, but the 4f levels that are left out, above all Pr's and Tb's, can really lie inside a wide gap, and make the real one narrower still.", "With spin–orbit coupling a gap in r²SCAN+rVV10 is usually too narrow, so it needn't be nearer the real one than the gap without.", "The ground state's values with spin–orbit coupling are our DFT code's without it, plus the changes that VASP finds in r²SCAN, since our DFT code can't add it with our PAW files that hold 4f electrons in the core."], "caution": "Some of these results are doubtful; see the notes after them.", "structure": {"cell": {"a": 4.042, "c": 15.484}, "sites": [["Nd", "1a", 0, 0, 0], ["Dy", "1b", 0, 0, 0.5], ["H", "1c", "1/3", "2/3", 0], ["H", "1f", "2/3", "1/3", 0.5], ["I", "2h", "1/3", "2/3", 0.3656], ["I", "2i", "2/3", "1/3", 0.1412]], "relaxed_in": "r²SCAN+rVV10", "starting_structure": "a calculated one from the Open Quantum Materials Database"}, "values": {"refractive_index_at_long_wavelengths": 2.31, "electronic_permittivity": 5.32, "refractive_index_at_589_nm": 2.41, "refractive_index_at_589_nm_by_polarisation": {"across c": 2.42, "along c": 2.39}, "birefringence_at_long_wavelengths": 0.023, "birefringence_at_589_nm": 0.036, "abbe_number": 17, "onset_of_direct_absorption_at_1_per_μm_eV": 3.78, "onset_above_band_gap_eV": 0.24, "onset_of_direct_absorption_at_10_per_μm_eV": 4.13, "direct_absorption_at_589_nm_per_μm": 0, "efficiency_of_an_ideal_solar_cell_0.5_μm_thick_by_direct_absorption_percent": 0.3}, "ground_state": {"method": "r²SCAN+rVV10", "program": "our DFT code", "energy_above_hull_meV_per_atom": 6, "magnetic_order_without_4f_moments": "none"}, "notes_on_the_results": {"notes": ["Every transition is moved up by 0.47 eV, which makes the least direct gap 3.77 eV, as in HSE06. The band gap in HSE06 is 3.54 eV, and without phonons nothing is absorbed between the two.", "The transition across r²SCAN+rVV10's least direct gap, at a point near k = (0.1, 0, 0), is weak: its Kane energy 2|p|²/m is 0.05 eV, as a mean over polarisations (0.07 across c and 0.00 along c). The first transition at that point whose mean Kane energy is 1 eV or more lies 0.44 eV higher.", "The polarisations' onsets lie close together: their spread, from where one reaches 1 per μm to where all do, is 0.01 eV.", "Up to 11 eV, the mean ε₂, smoothed by 0.1 eV, has peaks of 10 at 5.7 eV and 4.8 at 9.3 eV.", "Local fields would lower the index and the absorption most for light polarised perpendicular to its layers. In our tests on four layered semiconductors, that index less the one within the layers was 0.2 to 0.6 too high, so a large birefringence may be half the real one, and a small one many times too small or of the wrong sign. If p, d or f levels of I form a band edge, spin–orbit coupling mixes them, which can brighten a weak or forbidden transition, though not one that parity forbids. The 4f electrons of Nd and Dy are held in the core, so every transition from or to them is missing, and the real crystal can absorb light below these onsets.", "Spin–orbit coupling, which is left out, narrows the least direct gap by an estimated 0.12 eV, and may move the onsets by as much.", "The remaining notes are on the crystal's structure and ground state.", "The ground state's band edges weren't searched for again with spin–orbit coupling, so its gap with that may be too wide."]}, "run_times": {"this_property": ["Our DFT code, HSE06 single point with band energies (8 atoms, 50 k-points, bands at 3 k-points): 92 s on 16 vCPUs (Intel Xeon).", "Our DFT code, r²SCAN+rVV10 single point with independent-particle optics (8 atoms, 98 k-points, 96 bands, k·p interpolation between the k-points): 72 s on 4 vCPUs (Intel Xeon).", "Our DFT code, r²SCAN+rVV10 single point with independent-particle optics (8 atoms, 98 k-points, 1 k-point for the optics, 28 empty bands): 40 s on 4 vCPUs (Intel Xeon).", "Together these used 32 vCPU-minutes."]}}